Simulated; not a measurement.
{"series": "Guests making the same hops into vacancies of amorphous Pd₇₈Cu₆Si₁₆: hop 3, between sites of Pd", "what_changes": "the guest", "about": "These values are gathered from the members' own records, and the series may have further members that aren't given here. A pair of members is compared in the methods that have both. The methods disagree on it if two put it in opposite orders, each by more than any stated margin, and it's otherwise too close to tell if one is within that margin. Signs are counted likewise. A percentage is null where the mean size is within the margin. Agreement between methods doesn't show that they're right.", "quantities": [{"quantity": "the energy of putting the guest on that site, against both elements, in eV", "methods_and_checks": ["Plane-wave PAW DFT, on paths that a learned potential proposed, in cells of 100 to 120 atoms that learned potentials quenched. The other methods are single points on them, and PBEsol's and RPBE's are scaled to their own volumes. This missed its check. In 16 cases in Pd–Cu–Si and Fe–Ni–B glasses, changes between guests in the main method's mean activation over the host's own atom were set against those in measured activation energies of diffusion (as tabulated by Faupel et al., Rev. Mod. Phys., 2003). They were off by a mean of 0.92 eV, or 105% of their measured size, and 20 of the 45 over 0.3 eV had the right sign. No barrier, binding, substitution energy or vacancy's energy was checked by itself. Sites differ, and one guest's barriers in one host scatter by a median 60% of their mean."], "members": [{"member": "W", "r²SCAN": 1.58, "PBEsol": 1.27, "RPBE": 1.41}, {"member": "Ir", "r²SCAN": 0.83, "PBEsol": 0.86, "RPBE": 0.82}, {"member": "Pt", "r²SCAN": -0.06, "PBEsol": 0.02, "RPBE": -0.01}, {"member": "Au", "r²SCAN": 0.38, "PBEsol": 0.38, "RPBE": 0.37}, {"member": "Hg", "r²SCAN": 0.71, "PBEsol": 0.6, "RPBE": 1.07}, {"member": "Tl", "r²SCAN": 0.83, "PBEsol": 0.81, "RPBE": 0.94}, {"member": "Pb", "r²SCAN": 0.74, "PBEsol": 0.75, "RPBE": 0.77}, {"member": "Bi", "r²SCAN": 0.86, "PBEsol": 0.7, "RPBE": 0.7}], "agreement": {"margin": 0.05, "all methods": {"on_each_member's_sign": {"agree": 7, "disagree": 0, "too_close_to_tell": 1}, "on_each_pair's_order": {"agree": 19, "disagree": 5, "too_close_to_tell": 4}}, "PBEsol against r²SCAN": {"on_each_member's_sign": {"agree": 7, "disagree": 0, "too_close_to_tell": 1}, "on_each_pair's_order": {"agree": 23, "disagree": 0, "too_close_to_tell": 5}, "mean_difference": -0.06, "mean_absolute_difference_as_percent_of_the_mean_size": 12.0, "mean_absolute_difference_in_changes_between_members_as_percent_of_their_mean_size": 28.3}, "RPBE against r²SCAN": {"on_each_member's_sign": {"agree": 7, "disagree": 0, "too_close_to_tell": 1}, "on_each_pair's_order": {"agree": 19, "disagree": 4, "too_close_to_tell": 5}, "mean_difference": 0.025, "mean_absolute_difference_as_percent_of_the_mean_size": 15.0, "mean_absolute_difference_in_changes_between_members_as_percent_of_their_mean_size": 36.8}}}, {"quantity": "the guest's binding to the vacancy, positive where they attract, in eV", "methods_and_checks": ["Plane-wave PAW DFT, on paths that a learned potential proposed, in cells of 100 to 120 atoms that learned potentials quenched. The other methods are single points on them, and PBEsol's and RPBE's are scaled to their own volumes. This missed its check. In 16 cases in Pd–Cu–Si and Fe–Ni–B glasses, changes between guests in the main method's mean activation over the host's own atom were set against those in measured activation energies of diffusion (as tabulated by Faupel et al., Rev. Mod. Phys., 2003). They were off by a mean of 0.92 eV, or 105% of their measured size, and 20 of the 45 over 0.3 eV had the right sign. No barrier, binding, substitution energy or vacancy's energy was checked by itself. Sites differ, and one guest's barriers in one host scatter by a median 60% of their mean."], "members": [{"member": "W", "r²SCAN": -0.46, "PBEsol": -0.47, "RPBE": -0.47}, {"member": "Ir", "note": "The vacancy didn't stay open beside this guest."}, {"member": "Pt", "note": "Its record lists a doubt.", "r²SCAN": -0.02, "PBEsol": -0.03, "RPBE": -0.02}, {"member": "Au", "r²SCAN": 0.08, "PBEsol": 0.09, "RPBE": 0.07}, {"member": "Hg", "note": "The guest's places with and without the vacancy are 2.4 Å apart, so the difference between two sites would count as binding."}, {"member": "Tl", "note": "The guest's places with and without the vacancy are 2.3 Å apart, so the difference between two sites would count as binding."}, {"member": "Pb", "note": "The guest's places with and without the vacancy are 2.1 Å apart, so the difference between two sites would count as binding."}, {"member": "Bi", "note": "The guest's places with and without the vacancy are 2.1 Å apart, so the difference between two sites would count as binding."}], "agreement": {"margin": 0.05, "all methods": {"on_each_member's_sign": {"agree": 2, "disagree": 0, "too_close_to_tell": 1}, "on_each_pair's_order": {"agree": 3, "disagree": 0}}, "PBEsol against r²SCAN": {"on_each_member's_sign": {"agree": 2, "disagree": 0, "too_close_to_tell": 1}, "on_each_pair's_order": {"agree": 3, "disagree": 0}, "mean_difference": -0.00333, "mean_absolute_difference_as_percent_of_the_mean_size": 5.4, "mean_absolute_difference_in_changes_between_members_as_percent_of_their_mean_size": 3.7}, "RPBE against r²SCAN": {"on_each_member's_sign": {"agree": 2, "disagree": 0, "too_close_to_tell": 1}, "on_each_pair's_order": {"agree": 3, "disagree": 0}, "mean_difference": -0.00667, "mean_absolute_difference_as_percent_of_the_mean_size": 3.6, "mean_absolute_difference_in_changes_between_members_as_percent_of_their_mean_size": 1.9}}}, {"quantity": "the hop's barrier, in eV", "methods_and_checks": ["Plane-wave PAW DFT, on paths that a learned potential proposed, in cells of 100 to 120 atoms that learned potentials quenched. The other methods are single points on them, and PBEsol's and RPBE's are scaled to their own volumes. This missed its check. In 16 cases in Pd–Cu–Si and Fe–Ni–B glasses, changes between guests in the main method's mean activation over the host's own atom were set against those in measured activation energies of diffusion (as tabulated by Faupel et al., Rev. Mod. Phys., 2003). They were off by a mean of 0.92 eV, or 105% of their measured size, and 20 of the 45 over 0.3 eV had the right sign. No barrier, binding, substitution energy or vacancy's energy was checked by itself. Sites differ, and one guest's barriers in one host scatter by a median 60% of their mean."], "members": [{"member": "W", "r²SCAN": 0.14, "PBEsol": 0.09, "RPBE": 0.18}, {"member": "Ir", "note": "Beside this guest, a host atom (Cu) moved into the vacancy, so the guest doesn't make this hop."}, {"member": "Pt", "note": "Its record lists a doubt.", "r²SCAN": 0.45, "PBEsol": 0.39, "RPBE": 0.44}, {"member": "Au", "r²SCAN": 0.12, "PBEsol": 0.11, "RPBE": 0.14}, {"member": "Hg", "note": "From both sites the guest relaxed to within 1 Å of one place, so it makes no hop between them."}, {"member": "Tl", "note": "From both sites the guest relaxed to within 1 Å of one place, so it makes no hop between them."}, {"member": "Pb", "note": "From both sites the guest relaxed to within 1 Å of one place, so it makes no hop between them."}, {"member": "Bi", "note": "From both sites the guest relaxed to within 1 Å of one place, so it makes no hop between them."}], "agreement": {"margin": 0.05, "all methods": {"on_each_member's_sign": {"agree": 3, "disagree": 0}, "on_each_pair's_order": {"agree": 2, "disagree": 0, "too_close_to_tell": 1}}, "PBEsol against r²SCAN": {"on_each_member's_sign": {"agree": 3, "disagree": 0}, "on_each_pair's_order": {"agree": 2, "disagree": 0, "too_close_to_tell": 1}, "mean_difference": -0.04, "mean_absolute_difference_as_percent_of_the_mean_size": 16.9, "mean_absolute_difference_in_changes_between_members_as_percent_of_their_mean_size": 15.2}, "RPBE against r²SCAN": {"on_each_member's_sign": {"agree": 3, "disagree": 0}, "on_each_pair's_order": {"agree": 2, "disagree": 0, "too_close_to_tell": 1}, "mean_difference": 0.0167, "mean_absolute_difference_as_percent_of_the_mean_size": 9.9, "mean_absolute_difference_in_changes_between_members_as_percent_of_their_mean_size": 15.2}}}, {"quantity": "the energy of forming the vacancy beside the guest and making the hop, over that for the host's own atom, in eV", "methods_and_checks": ["Plane-wave PAW DFT, on paths that a learned potential proposed, in cells of 100 to 120 atoms that learned potentials quenched. The other methods are single points on them, and PBEsol's and RPBE's are scaled to their own volumes. This missed its check. In 16 cases in Pd–Cu–Si and Fe–Ni–B glasses, changes between guests in the main method's mean activation over the host's own atom were set against those in measured activation energies of diffusion (as tabulated by Faupel et al., Rev. Mod. Phys., 2003). They were off by a mean of 0.92 eV, or 105% of their measured size, and 20 of the 45 over 0.3 eV had the right sign. No barrier, binding, substitution energy or vacancy's energy was checked by itself. Sites differ, and one guest's barriers in one host scatter by a median 60% of their mean."], "members": [{"member": "W", "r²SCAN": 0.21, "PBEsol": 0.19, "RPBE": 0.26}, {"member": "Ir", "note": "Beside this guest, a host atom (Cu) moved into the vacancy, so the guest doesn't make this hop."}, {"member": "Pt", "note": "Its record lists a doubt.", "r²SCAN": 0.07, "PBEsol": 0.04, "RPBE": 0.07}, {"member": "Au", "r²SCAN": -0.35, "PBEsol": -0.35, "RPBE": -0.33}, {"member": "Hg", "note": "From both sites the guest relaxed to within 1 Å of one place, so it makes no hop between them."}, {"member": "Tl", "note": "From both sites the guest relaxed to within 1 Å of one place, so it makes no hop between them."}, {"member": "Pb", "note": "From both sites the guest relaxed to within 1 Å of one place, so it makes no hop between them."}, {"member": "Bi", "note": "From both sites the guest relaxed to within 1 Å of one place, so it makes no hop between them."}], "agreement": {"margin": 0.05, "all methods": {"on_each_member's_sign": {"agree": 2, "disagree": 0, "too_close_to_tell": 1}, "on_each_pair's_order": {"agree": 3, "disagree": 0}}, "PBEsol against r²SCAN": {"on_each_member's_sign": {"agree": 2, "disagree": 0, "too_close_to_tell": 1}, "on_each_pair's_order": {"agree": 3, "disagree": 0}, "mean_difference": -0.0167, "mean_absolute_difference_as_percent_of_the_mean_size": 7.9, "mean_absolute_difference_in_changes_between_members_as_percent_of_their_mean_size": 5.4}, "RPBE against r²SCAN": {"on_each_member's_sign": {"agree": 3, "disagree": 0}, "on_each_pair's_order": {"agree": 3, "disagree": 0}, "mean_difference": 0.0233, "mean_absolute_difference_as_percent_of_the_mean_size": 11.1, "mean_absolute_difference_in_changes_between_members_as_percent_of_their_mean_size": 8.9}}}]}